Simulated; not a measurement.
{"material": "Ho on ZnO(10-10)", "family": "contacts to zinc oxide and gallium oxide", "design": {"semiconductor": "ZnO", "face": "(10-10)", "contact": "Ho"}, "method": "Our DFT code. The contact is strained by up to 7% to fit the semiconductor's face, in up to eight orientations. For each, the learned potential PET-MAD searches where the two crystals end and how their outer atoms lie. Cells are ranked by its interface energy plus its energy for straining 1 nm of the contact. The lowest four, of those within 0.4 J/m² of the lowest, are relaxed in r²SCAN with PAW at 480 eV. Each alternates semiconductor and contact, with no vacuum and two interfaces, which are searched separately. Unless the face is polar, its barrier is the mean of the two. The electrostatic potential in the semiconductor's middle places the bulk's HSE06 band edges against r²SCAN's Fermi level, and the result is the mean over the cells. A cell's k-mesh is shifted to leave out the zone's centre and its other high-symmetry points, so that r²SCAN's narrow gap holds the Fermi level back less. VASP supplied the edges' small steps from the k-mesh to the true extrema, and the valence edge's rise by spin–orbit coupling.", "check_against_measurements": {"summary": "This method failed its comparison with measurements on such contacts. Against published electron barriers of 28 contacts on ZnO and β-Ga₂O₃, it was 0.57 eV off (root mean square), and 0.28 eV too low on average. The difference between two contacts was 0.75 eV off, which is worse than the 0.25 eV of predicting none, as it makes barriers vary with the metal far more than measured ones do. Compounds and interface energies are unchecked. That comparison came before the search was made to favour stoichiometric faces, and a rerun of most of its cases was still worse than predicting none. The calculated gaps of ZnO and β-Ga₂O₃ are only 2.50 and 4.19 eV, against a measured 3.35 (as quoted in Allen's thesis, University of Canterbury, 2008) and 4.88 (as quoted by Mock et al., Physical Review B 96, 245205, 2017), so hole barriers are probably too low. So these values are this method's, and aren't known to be a real contact's.", "properties": {}}, "known_limit": "Where our DFT code holds a lanthanide's 4f shell in the core, it uses pslibrary's PAW files with an added f projector. That projector was set by agreement with VASP, so a repeat in VASP isn't wholly independent.", "no_result": "1 of its 1 cells gave no result, as their electrons didn't reach self-consistency, their distances or energies were impossible, or their runs were lost.", "run_times": ["structure search with the learned potential PET-MAD (85 atoms): 398 s on 16 vCPUs (AMD EPYC).", "r²SCAN relaxation in our DFT code (85 atoms): 55 s on 16 vCPUs (AMD EPYC).", "r²SCAN single point in our DFT code (85 atoms): 626 s on 16 vCPUs (AMD EPYC)."]}